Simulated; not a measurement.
{"formula": "MnCo5", "space_group": "Cmmm", "property": "magnetocrystalline anisotropy and orbital moments", "method": {"name": "r²SCAN with spin–orbit coupling, in the projected form, by second variation, summed by tetrahedra", "program": "dft", "known_error": "On 20 ferromagnetic metals in our tests, given their measured structures and orders, it had the measured easy direction for 16 and the anisotropy constant within a factor of two for 10, but another order can reverse its sign. r²SCAN has no unique form for spins that can tilt. On 60 random magnets with small cells, in the DFT code but with smearing, older PAW data and coarser k-meshes, the spin–orbit part in its multicollinear form, which we trust less, differed from the projected form's by a median of 21%, and had the other sign for 6. In the projected form, second variation came within 10% of self-consistent runs for 56 of the 58 of those that had both."}, "notes": ["These values belong to the calculated collinear order, which may well not be the real one, and another order would have others.", "The anisotropy field is 2K/M, the magnetic hardness is √(K/μ₀M²), and the bound on the energy product is for a coercivity as large as that field.", "The anisotropy is for 0 K, and includes the dipolar energy. We haven't tested the orbital moments against measurements.", "An element's sites are numbered as they come in the structure.", "The remaining notes are on the crystal's structure and ground state.", "r²SCAN can give a metal moments that are too large, or that the real one lacks, and can choose the wrong order."], "caution": "The crystal's structure or ground state is in some doubt; see the notes after the results.", "structure": {"cell": {"a": 2.819, "b": 12.047, "c": 4.01}, "sites": [["Mn", "2a", 0, 0, 0], ["Co", "2c", 0.5, 0, 0.5], ["Co", "4i", 0, 0.3308, 0], ["Co", "4j", 0, 0.1662, 0.5]], "relaxed_in": "r²SCAN", "starting_structure": "a calculated one from the Alexandria database"}, "values": {"anisotropy_constant_MJ_per_m3": 0.12, "anisotropy_energy_meV_per_magnetic_atom": 0.0086, "easy_axis": "a", "hard_axis": "b", "direction_is_clear_of_the_k_point_error": true, "anisotropy_field_T": 0.14, "magnetic_hardness_parameter": 0.18, "bound_on_the_energy_product_kJ_per_m3": 227, "spin_magnetisation_T": 2.2, "orbital_moments_μB": {"spins along a": {"Mn": 0.018, "Co2": 0.07, "Co3": 0.075, "Co1": 0.065}, "spins along c": {"Mn": 0.016, "Co2": 0.069, "Co3": 0.075, "Co1": 0.069}}}, "ground_state": {"method": "r²SCAN", "program": "dft", "energy_above_hull_meV_per_atom": 0, "magnetic_order": "ferromagnetic"}, "notes_on_the_results": {"notes": ["Spin–orbit coupling is added to the collinear state by second variation. In r²SCAN the spin moments within atomic spheres are Mn 3.33, Co2 1.98, Co3 2.11, Co1 1.92 μB. The magnetic atoms are taken to be those of Mn, Co2, Co3 and Co1.", "The easiest direction is a. Spins along c cost 0.0086 meV per magnetic atom more, and along b, the hardest, 0.0182. The barrier between the first two is K = 0.121 MJ/m³, to within about 0.025 from the k-points and how they are summed.", "In meV per magnetic atom, the energy along c less that along a is made of +0.0080 from spin–orbit coupling in second variation with smearing, −0.0007 from removing the smearing and +0.0013 from the dipolar fields between the atoms (without a sample's shape). Half the change in each element's spin–orbit energy is Mn +0.0099, Co −0.0012. That splits what two elements cause together equally between them, and would add up to the first part if second order were exact.", "Orbital moments are means over a site's atoms, projected on orthogonalised (Löwdin) atomic orbitals, in second variation, and positive where parallel to the atom's spin.", "The dipolar part is summed over the spin density of the run without spin–orbit coupling. It leaves out each atom's field on itself, taking an atom to be all the points that lie nearest to it. With touching spheres as the atoms, it would be +0.0014 meV per magnetic atom, in place of +0.0013.", "In its projected form, r²SCAN sees the spin density only along the direction that is being tested, so a tilt of the spins away from that direction has no exchange field.", "The finest k-mesh has 5,400 points. The directions' energies are summed on it by tetrahedra, which have no smearing but converge more slowly with the k-mesh. The density, the spin and orbital moments and the elements' shares have a Gaussian smearing of 0.1 eV. The PAW data and the cutoff, of 561 eV, are the defaults of the DFT code.", "The remaining notes are on the crystal's structure and ground state.", "The crystal's relaxation moved far from the starting structure.", "The crystal's relaxation began in space group Amm2 with 6 atoms in the primitive cell, and ended within 0.03 Å of the higher symmetry of space group Cmmm."]}, "run_times": {"this_property": ["r²SCAN single point (6 atoms, 675 k-points, spin-polarised): 1.8 min on 4 vCPUs (Intel Xeon).", "NumPy and SciPy, dipolar sum over the spin density: 10 s on 4 vCPUs (Intel Xeon).", "r²SCAN single point with force-theorem magnetic anisotropy, continued from the converged state (6 atoms, 675 k-points, 5,400-point k-mesh for the non-self-consistent bands, spin-polarised): 17 min on 4 vCPUs (Intel Xeon).", "Together these used 76 vCPU-minutes."]}}